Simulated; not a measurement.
{"formula": "C10H8ClN3O2Zn", "space_group": "P-1", "property": "spin–orbit splittings at the band edges", "method": {"name": "r²SCAN with spin–orbit coupling", "program": "dft", "known_error": "In our tests on 11 semiconductors with no atom heavier than tellurium, r²SCAN's split-off energies were typically 5% under the measured ones (in Carrier and Wei, arXiv:cond-mat/0403409), while its gaps are usually too narrow, and its spin splittings have had only one test against measurement (Sakano et al., arXiv:1205.3005)."}, "notes": ["The bands, and so the gap, were made self-consistent with spin–orbit coupling, with no atom moved.", "The crystal has an inversion, which with time reversal keeps every level twofold, so no band's spins are split.", "Coordinates of k are in the reciprocal axes of the conventional cell.", "The remaining notes are on the crystal's structure and ground state.", "In a crystal of molecules, the gap in r²SCAN+rVV10 was typically 35 to 45% narrower than by G₀W₀ in our tests."], "values": {"r²SCAN_gap_without_the_coupling_eV": 3.05, "r²SCAN_gap_with_the_coupling_eV": 3.05, "valence_top_at": "zone-boundary point k = (0.5, 0, 0)", "conduction_bottom_at": "near k = (0.23, −0.04, 0.1)", "valence_spin_splitting_meV": 0, "valence_spin_splitting_coefficient_α_eV_Å": 0, "conduction_spin_splitting_meV": 0, "conduction_spin_splitting_coefficient_α_eV_Å": 0}, "structure": {"cell": {"a": 7.616, "b": 7.869, "c": 9.241, "alpha": 93.67, "beta": 107.18, "gamma": 100.36}, "sites": [["Zn", "2i", 0.1665, 0.0962, 0.1826], ["C", "2i", 0.1108, 0.7228, 0.9464], ["C", "2i", 0.1431, 0.295, 0.4815], ["C", "2i", 0.1665, 0.3216, 0.6366], ["C", "2i", 0.227, 0.1959, 0.727], ["C", "2i", 0.24, 0.0331, 0.5043], ["C", "2i", 0.2647, 0.0494, 0.6603], ["C", "2i", 0.2755, 0.885, 0.4238], ["C", "2i", 0.2862, 0.6987, 0.0687], ["C", "2i", 0.3335, 0.7329, 0.4708], ["C", "2i", 0.3387, 0.6426, 0.3394], ["O", "2i", 0.0228, 0.6038, 0.8441], ["O", "2i", 0.0727, 0.8759, 0.9568], ["N", "2i", 0.1791, 0.1544, 0.4161], ["N", "2i", 0.2477, 0.8859, 0.2738], ["N", "2i", 0.2855, 0.7376, 0.224], ["H", "2i", 0.0927, 0.3862, 0.4044], ["H", "2i", 0.135, 0.4365, 0.6861], ["H", "2i", 0.2449, 0.2119, 0.8484], ["H", "2i", 0.3024, 0.5646, 0.0557], ["H", "2i", 0.3132, 0.9487, 0.727], ["H", "2i", 0.3694, 0.6955, 0.5844], ["H", "2i", 0.3738, 0.5187, 0.317], ["H", "2i", 0.4068, 0.7845, 0.0521], ["Cl", "2i", 0.413, 0.2654, 0.1413]], "relaxed_in": "r²SCAN+rVV10", "starting_structure": "a measured one from the Crystallography Open Database"}, "ground_state": {"method": "r²SCAN+rVV10", "program": "dft", "energy_above_hull_meV_per_atom": 219, "magnetic_order": "none"}, "notes_on_the_results": {"notes": ["Without the coupling, neither edge is a threefold level that lies clear of the other bands, so no split-off energy is given.", "The remaining notes are on the crystal's structure and ground state.", "Its volume ends 6% smaller than in the measured structure from which it began. The calculation leaves out thermal and zero-point expansion."]}, "run_times": {"this_property": ["r²SCAN single point, 2 runs (50 atoms): 11 s (18 k-points) and 18 s (80 k-points) on 16 vCPUs (Intel Xeon).", "r²SCAN single point with band energies, 2 runs (50 atoms, 18 k-points): 17 s (bands at 31 k-points) and 34 s (bands at 107 k-points) on 16 vCPUs (Intel Xeon).", "r²SCAN+SOC single point with band energies (50 atoms, 18 k-points, with a search for the band edges over many further k-points): 31 s on 16 vCPUs (Intel Xeon).", "Together these used 30 vCPU-minutes."]}}